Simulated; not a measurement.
{"formula": "AgAlSe2", "space_group": "I-42d", "property": "Seebeck coefficient against doping and temperature", "of": {"carriers": "holes"}, "method": {"name": "Boltzmann equation at a constant relaxation time, on r²SCAN's bands with spin–orbit coupling", "program": "The DFT code and BoltzTraP2 26.3.1", "known_error": "In our only tests with gaps over 1 eV in r²SCAN, on three oxides and TiCoSb, whose gaps reach 2.2 eV, it fell short of all 14 measured coefficients, typically by a third."}, "notes": ["BoltzTraP2 interpolated the bands from 217 k-points that symmetry leaves distinct, and misses further points near the edges by about 1 meV.", "Each mass is that of one parabolic band with as many holes and the same conductivity or Seebeck coefficient.", "The values without an axis are for grains of all orientations side by side.", "While one sign of carrier conducts, the coefficient depends on how the relaxation time changes with energy, and not on its length. The second set of values has scattering in proportion to the density of states, which in doped crystals missed measurements by more, nearly always falling short, and sometimes had the wrong sign.", "Doping only moves the Fermi level in the static crystal's bands, which is crude at 10²¹ per cm³. Phonon drag and polarons are left out, and whether the crystal can be so doped or so heated isn't calculated.", "The remaining notes are on the crystal's structure and ground state.", "r²SCAN puts Cu's and Ag's filled d levels too high, so such a compound's gap is typically 0.6 to 1.1 eV too narrow, and can close."], "caution": "Some of these results are doubtful; see the notes after them.", "structure": {"cell": {"a": 6.001, "c": 10.935}, "sites": [["Ag", "4a", 0, 0, 0], ["Al", "4b", 0, 0, 0.5], ["Se", "8d", 0.2875, 0.25, 0.125]], "relaxed_in": "r²SCAN", "starting_structure": "a measured one from the Crystallography Open Database"}, "values": {"net_doping_per_cm3": [1e+18, 1e+19, 1e+20, 1e+21], "seebeck_coefficient_microvolt_per_K": {"300 K": [575, 383, 224, 115], "600 K": [735, 537, 344, 168], "900 K": [787, 588, 391, 199]}, "seebeck_coefficient_with_scattering_by_density_of_states_microvolt_per_K": {"300 K": [433, 239, 76, 22], "600 K": [593, 396, 208, 81], "900 K": [683, 486, 292, 131]}, "seebeck_coefficient_by_axis_microvolt_per_K": {"a": {"300 K": [605, 411, 244, 121], "600 K": [748, 550, 355, 174], "900 K": [794, 596, 398, 204]}, "c": {"300 K": [534, 342, 191, 99], "600 K": [707, 509, 318, 153], "900 K": [768, 570, 374, 186]}}, "conductivity_over_relaxation_time_1e18_per_ohm_m_s": {"300 K": [0.026, 0.25, 2.2, 16], "600 K": [0.016, 0.16, 1.6, 13], "900 K": [0.013, 0.13, 1.2, 11]}, "conductivity_over_relaxation_time_by_axis_1e18_per_ohm_m_s": {"a": {"300 K": [0.022, 0.22, 2.1, 17], "600 K": [0.017, 0.17, 1.6, 15], "900 K": [0.014, 0.14, 1.3, 12]}, "c": {"300 K": [0.032, 0.31, 2.4, 14], "600 K": [0.015, 0.15, 1.4, 11], "900 K": [0.011, 0.11, 1.0, 8.9]}}, "fermi_level_below_the_valence_band_top_eV": {"300 K": [-0.09, -0.03, 0.03, 0.13], "600 K": [-0.29, -0.17, -0.05, 0.09], "900 K": [-0.51, -0.33, -0.15, 0.05]}, "conductivity_mass_in_electron_masses": {"300 K": [1.1, 1.1, 1.3, 1.7], "600 K": [1.7, 1.7, 1.8, 2.1], "900 K": [2.2, 2.3, 2.3, 2.5]}, "seebeck_mass_in_electron_masses": {"300 K": [1.9, 2.0, 2.5, 4.3], "600 K": [3.3, 3.3, 3.4, 3.6], "900 K": [3.2, 3.2, 3.2, 3.2]}, "highest_power_factor_over_relaxation_time_1e10_W_per_m_K2_s": {"300 K": 21, "600 K": 38, "900 K": 44}, "doping_at_that_power_factor_per_cm3": {"300 K": 9e+20, "600 K": 1e+21, "900 K": 1e+21}, "seebeck_coefficient_at_that_power_factor_microvolt_per_K": {"300 K": 119, "600 K": 168, "900 K": 199}, "gap_of_these_bands_eV": 1.75}, "ground_state": {"method": "r²SCAN", "program": "dft", "energy_above_hull_meV_per_atom": 0, "magnetic_order": "none"}, "notes_on_the_results": {"notes": ["The bands have a gap of 1.75 eV, against a gap of 1.79 eV without spin–orbit coupling.", "Within 0.3 eV of their top, the valence bands have maxima at Γ (one valley), at a point near k = (0.57, 0, 0.01) (4 valleys, with one spin, 0.11 eV lower), at a point near k = (0.57, 0, 0.01) (4 valleys, with one spin, 0.13 eV lower) and at Γ (one valley, 0.23 eV lower). Here k is in the reciprocal axes of the conventional cell. Valleys with a barrier of under 15 meV between them count as one. Where the coupling parts the spins, a valley that is named for a point may lie beside it.", "The highest power factor is sought among the dopings of 10¹⁷ to 10²¹ per cm³ that give the coefficient the carriers' own sign, and leave the Fermi level within 0.5 eV of the gap. At 600 and 900 K it is still rising at one of those limits."]}, "run_times": {"this_property": ["r²SCAN+SOC single point with band energies, 3 runs (8 atoms, 75 k-points): from 14 s (bands at 27 k-points) to 96 s (bands at 108 k-points) on 16 vCPUs (AMD EPYC), summing to 3.0 min.", "r²SCAN+SOC single point with band energies (8 atoms, 75 k-points, bands at 12 k-points): 44 s on 4 vCPUs (AMD EPYC).", "BoltzTraP2, band interpolation and Boltzmann transport (8 atoms, 14 bands, 217 irreducible k-points): 12 s on 4 vCPUs (AMD EPYC).", "BoltzTraP2, band interpolation and search for valleys (8 atoms, 14 bands, 217 irreducible k-points): 9 s on 4 vCPUs (AMD EPYC).", "Together these used 53 vCPU-minutes."]}}